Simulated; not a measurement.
{"formula": "Pb3Bi2Te6", "space_group": "R-3m", "property": "refractive index and optical absorption", "method": {"name": "r²SCAN+rVV10 by independent particles, moved to HSE06's gap, without excitons, local fields, phonons or spin–orbit coupling", "program": "dft", "known_error": "In our test on PbTe, whose gap spin–orbit coupling nearly closes, this method falsely made it a solar cell of 28% efficiency."}, "notes": ["Local fields would lower the index and the absorption most for light polarised perpendicular to its layers. In our tests on four layered semiconductors, that index less the one within the layers was 0.2 to 0.6 too high, so a large birefringence may be half the real one, and a small one many times too small or of the wrong sign. If p, d or f levels of Pb, Bi and Te form a band edge, spin–orbit coupling mixes them, which can brighten a weak or forbidden transition, though not one that parity forbids.", "The onsets share the error of HSE06's gap. In our tests on 56 compounds of Tl, Pb or Bi, HSE06 without spin–orbit coupling missed the measured gap by 0.5 eV on average, and was usually too wide.", "Coordinates of k are in the reciprocal axes of the conventional cell.", "The remaining notes are on the crystal's structure and ground state.", "Without spin–orbit coupling, the gap in r²SCAN+rVV10 of a compound of Pb, Bi or Po can be far wider than the real one, as it is in PbTe and Bi₂Te₃.", "With spin–orbit coupling a gap in r²SCAN+rVV10 is usually too narrow, so it needn't be nearer the real one than the gap without."], "caution": "Some of these results are doubtful; see the notes after them.", "structure": {"cell": {"a": 4.495, "c": 65.111}, "sites": [["Pb", "3a", 0, 0, 0], ["Pb", "6c", 0, 0, 0.2743], ["Bi", "6c", 0, 0, 0.4525], ["Te", "6c", 0, 0, 0.0884], ["Te", "6c", 0, 0, 0.1888], ["Te", "6c", 0, 0, 0.3628]], "relaxed_in": "r²SCAN+rVV10", "starting_structure": "a calculated one, made by putting other elements into a structure from the Materials Project or the Crystallography Open Database and relaxing it with the learned potential PET-OMat"}, "values": {"refractive_index_at_long_wavelengths": 4.87, "electronic_permittivity": 23.7, "refractive_index_at_589_nm": 7.69, "refractive_index_at_589_nm_by_polarisation": {"across c": 7.28, "along c": 8.52}, "birefringence_at_long_wavelengths": 0.101, "birefringence_at_589_nm": 1.239, "abbe_number": null, "onset_of_direct_absorption_at_1_per_μm_eV": 1.21, "onset_above_band_gap_eV": 0.21, "onset_of_direct_absorption_at_10_per_μm_eV": 1.55, "direct_absorption_at_589_nm_per_μm": 90, "efficiency_of_an_ideal_solar_cell_0.5_μm_thick_by_direct_absorption_percent": 26.5}, "ground_state": {"method": "r²SCAN+rVV10", "program": "dft", "energy_above_hull_meV_per_atom": 4, "magnetic_order": "none"}, "notes_on_the_results": {"notes": ["Spin–orbit coupling takes much of HSE06's gap, so this spectrum, which lacks it, may be far from the real one.", "Every transition is moved up by 0.15 eV, which makes the least direct gap 1.00 eV, as in HSE06. That is also its band gap.", "The transition across r²SCAN+rVV10's least direct gap, at the zone-boundary point k = (0, 0, 1.5), is weak: its Kane energy 2|p|²/m is 0.55 eV, as a mean over polarisations (0.00 across c and 1.6 along c). The first transition at that point whose mean Kane energy is 1 eV or more lies 0.31 eV higher.", "The polarisations' onsets lie close together: their spread, from where one reaches 1 per μm to where all do, is 0.02 eV.", "Up to 8 eV, the mean ε₂, smoothed by 0.1 eV, has peaks of 72 at 2.3 eV and 5.5 at 7.2 eV.", "Light of 589 nm lies above the direct gap, so the index there is the real part of a complex one, which we haven't tested and which can change fast with the wavelength. The mean index doesn't rise from 656 nm to 486, where it is 7.81 and 4.22, so it has no Abbe number.", "Sunlight (AM1.5G) offers 48.4 mA/cm² above the band gap of 1.00 eV, of which a film 500 nm thick on a mirror, with no reflection at its front, absorbs 41.0. With only the radiative loss of a perfect absorber with that gap, a film's efficiency would be 26.5%.", "Spin–orbit coupling, which is left out, leaves little or no band gap, and may move the onsets too. A solar cell's efficiency could be far from this one.", "The remaining notes are on the crystal's structure and ground state.", "Learned potentials relaxed some other structures of this formula and put them higher, and DFT didn't calculate them, so one may still be lower."]}, "run_times": {"this_property": ["HSE06 single point with band energies (11 atoms, 49 k-points, bands at 6 k-points): 37 s on 16 vCPUs (Intel Xeon 6975P-C).", "r²SCAN+rVV10 single point with independent-particle optics (11 atoms, 49 k-points, 150 bands, k·p interpolation between the k-points): 97 s on 4 vCPUs (Intel Xeon).", "r²SCAN+rVV10 single point with independent-particle optics (11 atoms, 49 k-points, 1 k-point for the optics, 19 empty bands): 56 s on 4 vCPUs (Intel Xeon).", "Together these used 20 vCPU-minutes."]}}